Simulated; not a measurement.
{"formula": "Y2P", "space_group": "Pnma", "property": "magnetic ground state among collinear orders", "method": {"name": "r²SCAN", "program": "dft", "known_error": "On metals with no moment on V to Ni or in an f shell in our tests, it told rightly whether a magnet has a net moment or is an antiferromagnet in 4 of 7, gave moments to 7 of 18 that have no magnetic order, and made weak magnets' moments several times too large. Its competing phases and elements may have used any of our builds. Put on one zero, their energies agreed within 0.13 meV per atom in nine of ten, but about one magnetic run in fifty ended in another state."}, "caution": "Some of these results are doubtful; see the notes after them.", "structure": {"cell": {"a": 7.445, "b": 3.857, "c": 10.302}, "sites": [["Y", "4c", 0.028, 0.25, 0.1997], ["Y", "4c", 0.3213, 0.25, 0.9585], ["P", "4c", 0.1756, 0.25, 0.672]], "relaxed_in": "r²SCAN", "starting_structure": "a calculated one from the Alexandria database"}, "values": {"magnetic_order": "none", "kind_of_order_is_decided_in_this_method": true, "net_moment_μB_per_formula_unit": 0.0}, "ground_state": {"method": "r²SCAN", "program": "dft", "energy_above_hull_meV_per_atom": 94}, "notes_on_the_results": {"notes": ["Another structure of this formula, one from Alexandria in space group R-3m, lies 30 meV per atom below the crystal.", "No lower state came from starting with parallel or opposed spins."]}}